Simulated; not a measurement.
{"step": "Ru(EtCp)(dmpd)* → Ru(CH3C(CH)CHC(CH2)CH3)(EtCp)* + H*", "covered_by": "NH*, 10 in the cell, or 5.9 a nm²", "abbreviations": {"dmpd": "2,4-dimethylpentadienyl, C7H11", "EtCp": "ethylcyclopentadienyl, C7H9"}, "face": "Ru(10-15)", "about": "Part of a network of reactions for the thermal atomic layer deposition of Ru on itself. The slab was cut from the crystal at rev-vdW-DF2's lattice (a = 2.711, c = 4.276 Å), and is 7.2 Å thick, with its lowest 50% of atoms held. It has narrow (0001) terraces, between steps of both close-packed sorts. In rev-vdW-DF2's tests of this slab with Cl, CO and an adatom, a finer k-mesh than the energies' moved an energy of adsorption by up to 0.01 eV (0.6%), a wider cell (where the site was the same) by 0.01 eV (0.6%), and more held layers by 0.13 eV (7.0%), where the percentages are of those energies' mean size.", "method": "Plane-wave PAW DFT in our DFT code. rev-vdW-DF2 made the structures and vibrations, from starts that learned potentials proposed, and r²SCAN+rVV10, optB88-vdW and RPBE are single points on those structures. optB88-vdW is close kin to rev-vdW-DF2, so their agreement shows little. RPBE has no dispersion, so it binds large fragments too weakly, to the slab and to each other. A star marks what is adsorbed. Energies are electronic, with no zero-point energy unless they say so. PET-MAD ran with D3 dispersion. The slab is Ru100, with its lowest 50 atoms held, in a cell of 1.69 nm² by 27.5 Å, with a dipole correction. Its k-mesh is 2×2 shifted for structures and 2×2 shifted for energies, which are extrapolated from a Gaussian smearing of 0.2 eV. Each energy had a search for lower electronic states. rev-vdW-DF2's also tested for a magnet, and the other methods have spin only where it found one. In a bond or a structure the slab's atoms are marked (s) and the layer's (l), and z is from the slab's highest atom under the layer alone. Atoms count as bonded within 1.22 times the sum of their covalent radii plus 0.1 Å, and hollows of different stacking aren't told apart. Wavenumbers are with the slab held still, so by the reduced mass the stretch of a bond to one of its atoms is too low, by up to about half where that atom is much the lighter. The layer is held still too, so the stretch of a heavy atom's bond to one of its light atoms can be several times too low. The layer's copies are spectators, and whatever the equation names is added to them. Every structure has that same count, which stay whole on the slab but are arranged anew, and its energy is taken against the layer alone, as its own search arranged it, which needn't be the lowest way. What is added can squeeze the spectators into the rest of a small cell, which can cost more than on a wide face at this coverage. Only a metal atom that is added, bare or in a complex, may bond to spectators, and not if one of its ligands is their like. Any other bond to one counts as another species, and so as another step. Whether such a layer would form, or last at a process's temperature, isn't tested here. Each reactant and product is at its lowest found, in a cell of its own with the whole layer. But Ru(EtCp)(dmpd)* was sought by landing the free molecule, so a lower form may lie behind a barrier. A path may pass through such a form, and the values still count from the given one.", "the_layer_alone_in_rev-vdW-DF2": {"copies_by_their_bonds": {"N to 3 Ru": 8, "N to 4 Ru": 2}}, "search": "The learned potential PET-MAD began 18 scans and 40 guesses with the bonds half made, tried tops in 112 further arrangements of the spectators, and refined the lowest. A further search put DFT's top on the clean face among the spectators. DFT tried only the lowest few paths, and a lower one may exist. Moves between sites, of the spectators too, are taken to be faster than the step.", "known_errors": ["Against 15 barriers of small molecules on Ru, Rh, Ir and NiAl, derived from measurements (three are those of functionals that match molecular beams, one of them RPBE), the mean absolute error was 0.41 eV (46% of the mean size) in rev-vdW-DF2, 0.50 (55%) in r²SCAN+rVV10, 0.35 (39%) in optB88-vdW and 0.16 (18%) in RPBE. On average rev-vdW-DF2 put the 7 from the gas 0.56 eV (77%) too low, the 5 splittings on the surface 0.29 eV (31%) too low and the 3 recombinations 0.28 eV (22%) too high. In rev-vdW-DF2, 29 differences between them of over 0.2 eV (0.87 on average) were 58% off, and 86% had the right sign. So rev-vdW-DF2 missed our pass mark (0.2 eV and 25%, with differences under 50% off and 85% right in sign). RPBE met it. Trends between faces are barely tested. No measured case had a halogen, a precursor or a large ligand, or was on Mo or a silicide.", "In all 26 whole reactions that were checked against tabulated enthalpies (of metal halides, carbonyls and RuO₄), all four methods put the way from the gaseous precursor to the film too far uphill, by a mean 1.6 to 1.9 eV a molecule (47% to 57% of the mean size). Their spread doesn't show this error, and how it's shared among the steps is unknown.", "That check is of clean faces. Among spectators only two values were checked, water's binding among O on Ru and CO's barrier to burning among O on Rh (with 0.44 of a layer, against the measured 0.5), and the mean absolute error was 0.18 eV (20% of the mean size) in rev-vdW-DF2, 0.33 (37%) in r²SCAN+rVV10, 0.18 (21%) in optB88-vdW and 0.27 (30%) in RPBE. These are too few for a pass.", "A lower arrangement may exist. A fragment that is no step's reactant has seldom had such a start.", "Of 161 random states and tops on covered faces, a search twice as long from another seed found one lower by over 0.1 eV for 29 (18%), by 1.12 eV at most, and only a higher one for 25. It found one for 1 of the 2 that had none.", "In 14 random cases with no spin in the narrower cells, VASP's r²SCAN+rVV10 gave the saddles' heights over their two ends within 0.008 eV of this program's on average (1.0% of their mean size), and 0.04 eV at worst."], "outcome": "The top is a saddle that was converged on DFT's forces, with a negative curvature along its mode. DFT relaxations from its two sides gave the structures before and after it. Those could stop at 0.05 eV/Å, so either may be a shelf and no true minimum.", "top_above_the_reactants_eV": {"covered": {"rev-vdW-DF2": 0.18, "r²SCAN+rVV10": 0.2, "optB88-vdW": 0.2, "RPBE": 0.19, "range": "0.02 eV, 10% of their mean size (0.02 eV without RPBE)"}, "clean": {"r²SCAN+rVV10": 0.36, "optB88-vdW": 0.38, "RPBE": 0.37}}, "top_above_the_free_molecule_eV": {"covered": {"rev-vdW-DF2": -1.86, "r²SCAN+rVV10": -2.18, "optB88-vdW": -1.96, "RPBE": 0.84, "range": "3.02 eV, 177% of their mean size (0.32 eV without RPBE)", "signs": "differ, but only by RPBE's"}, "clean": {"rev-vdW-DF2": -3.8, "r²SCAN+rVV10": -4.34, "optB88-vdW": -3.79, "RPBE": -1.17}}, "rise_of_the_top_from_the_clean_face_eV": {"rev-vdW-DF2": 1.94, "r²SCAN+rVV10": 2.16, "optB88-vdW": 1.83, "RPBE": 2.0, "range": "0.33 eV, 17% of their mean size (0.33 eV without RPBE)", "signs": "agree"}, "entrance": {"about": "A rough estimate of what it costs to get through the layer. PET-MAD pressed the molecule through the layer onto the slab and lifted it off in several ways, and DFT relaxed only the highest point of the lowest one or two, with the height of its centre held and springs that keep its bonds from stretching far, which can raise it. A point whose layer then moved by over 0.8 Å is passed over, so the easiest way in may be lower. It lay 2.1 Å from the slab. That is no saddle, it includes any rearranging of the layer, and the factor has no entropy. In rev-vdW-DF2 it takes 3.2 eV/Å to hold it there, so it's on a steep slope, and the top lies elsewhere.", "above_the_free_molecule_eV": {"rev-vdW-DF2": 0.75, "r²SCAN+rVV10": 0.24, "optB88-vdW": 0.72, "RPBE": 3.64, "range": "3.40 eV, 254% of their mean size (0.51 eV without RPBE)", "signs": "agree"}, "°C": [200, 300, 400], "log10_Boltzmann_factor": {"rev-vdW-DF2": [-7.9, -6.6, -5.6], "r²SCAN+rVV10": [-2.5, -2.1, -1.8], "optB88-vdW": [-7.7, -6.4, -5.4], "RPBE": [-38.7, -32.0, -27.2], "range": [36.2, 29.9, 25.4], "range_without_RPBE": [5.4, 4.5, 3.8]}}, "rates": {"about": "By transition-state theory, at kT/h over the highest in free energy of the top and the two sides, with no tunnelling, diffusion or count of equivalent paths. Where two fragments meet, a constant is per site, and is to be multiplied by both coverages. The adsorbate's atoms vibrate harmonically on a rigid slab, with imaginary modes and those under 50 cm⁻¹ raised to that, which understates the entropy of what is loosely bound. They leave out the layer's own vibrations and the entropy of its arrangements. The products apart have no energy here, so no rise to them is counted.", "°C": [200, 300, 400], "forward": {"rev-vdW-DF2_zero_point_change_to_the_top_eV": -0.1, "rev-vdW-DF2_prefactor_over_the_top_at_300_°C_per_s": "9.4e+12", "log10_rate_constant_per_s": {"rev-vdW-DF2": [12.1, 12.3, 12.5], "r²SCAN+rVV10": [11.9, 12.1, 12.3], "optB88-vdW": [11.9, 12.1, 12.3], "RPBE": [12.0, 12.2, 12.4], "range": [0.2, 0.2, 0.2], "range_without_RPBE": [0.2, 0.2, 0.2]}}, "from_the_gas": {"about": "Of an ideal gas that is trapped at every collision, and then either leaves or takes this step, on 15 sites a nm². It assumes a free way to where the path begins, which may be a ready hole in the layer, so the real chance may be orders of magnitude lower, as by the entrance's factor.", "collisions_per_site_and_s_at_10_Pa": [4700.0, 4300.0, 4000.0], "log10_chance_per_collision_if_the_way_in_is_free": {"rev-vdW-DF2": [0.0, 0.0, 0.0], "r²SCAN+rVV10": [0.0, 0.0, 0.0], "optB88-vdW": [0.0, 0.0, 0.0], "RPBE": [-13.4, -11.9, -10.9], "range": [13.4, 11.9, 10.9], "range_without_RPBE": [0.0, 0.0, 0.0]}}}, "in_rev-vdW-DF2": {"apart": {"Ru(EtCp)(dmpd)*": "Ru to 4 Ru; C to 1 Ru (×5); H to 1 Ru"}, "along_the_path": {"before": {"eV_against_the_top_on_the_structures_mesh": -0.18, "parting_C13–H14_Å": 1.17, "bonded": "Ru to 4 Ru; C to 1 Ru (×5); H to 1 Ru"}, "top": {"eV_against_the_top_on_the_structures_mesh": 0.0, "parting_C13–H14_Å": 1.55, "bonded": "Ru to 4 Ru; C to 1 Ru (×5); H to 1 Ru"}, "after": {"eV_against_the_top_on_the_structures_mesh": -0.64, "parting_C13–H14_Å": 2.91, "bonded": "Ru to 4 Ru; C to 1 Ru (×5); H to 3 Ru"}}, "at_the_top": {"bonds_to_the_slab_Å": {"Ru1–Ru(s)": [2.5, 2.6, 3.05, 3.09], "C2–Ru(s)": [2.2], "C5–Ru(s)": [2.37], "C10–Ru(s)": [2.15], "C12–Ru(s)": [2.32], "C13–Ru(s)": [2.13], "H14–Ru(s)": [1.68]}, "own_bonds_Å": {"C2–C5": 1.42, "C5–C6": 1.51, "C5–C10": 1.48, "C10–C12": 1.43, "Ru1–C13": 2.11, "C12–C13": 1.49, "C12–C16": 1.51, "C20–C24": 1.54, "Ru1–C27": 2.26, "C24–C27": 1.5, "Ru1–C28": 2.19, "C27–C28": 1.44, "Ru1–C30": 2.18, "C28–C30": 1.44, "Ru1–C32": 2.24, "C30–C32": 1.43, "Ru1–C34": 2.26, "C27–C34": 1.43, "C32–C34": 1.43}, "bader_charge_e": -0.43, "bader_charges_e": {"Ru1": 0.41, "C2": -0.15, "C5": -0.06, "C6": 0.04, "C10": -0.12, "C12": -0.08, "C13": -0.26, "C16": 0.02, "C20": 0.03, "C24": 0.08, "C27": -0.07, "C28": -0.12, "C30": -0.1, "C32": -0.12, "C34": -0.12}, "work_function_eV": {"the_layer_alone": 3.76, "with_it": 3.42}, "wavenumbers_cm-1": "819i 37 44 62 64 68 98 110 124 131 144 170 187 212 215 225 241 268 298 314 324 346 347 367 377 384 433 436 469 522 563 565 592 635 644 661 718 767 772 780 781 810 812 822 849 856 864 889 956 960 966 977 1000 1002 1006 1017 1021 1031 1043 1053 1116 1168 1200 1206 1210 1249 1279 1298 1328 1339 1342 1344 1356 1364 1380 1397 1423 1430 1436 1440 1445 1446 1447 1457 1464 1779 2887 2895 2907 2941 2942 2957 2959 2977 2993 3010 3011 3013 3020 3055 3074 3106 3115 3116 3130", "to_the_nearest_spectators_Å": ["H7–H(l) 1.96", "H17–H(l) 2.06", "H35–H(l) 2.18"], "structure_Å": "Ru1 0.00 0.00 1.60; C2 0.23 -6.23 1.97; H3 -0.78 -6.22 1.57; H4 0.53 -7.14 2.49; C5 0.93 -5.03 2.27; C6 2.07 -5.08 3.27; H7 2.39 -6.10 3.50; H8 2.94 -4.49 2.94; H9 1.72 -4.63 4.22; C10 0.48 -3.65 2.01; H11 1.27 -2.89 2.13; C12 -0.86 -3.14 2.02; C13 -1.20 -1.70 1.96; H14 -2.45 -1.65 1.05; H15 -1.94 -1.44 2.74; C16 -2.01 -3.94 2.59; H17 -2.94 -3.70 2.06; H18 -2.15 -3.64 3.64; H19 -1.84 -5.02 2.58; C20 1.04 -0.83 6.13; H21 2.09 -0.50 6.10; H22 0.44 0.00 6.54; H23 0.97 -1.68 6.83; C24 0.55 -1.23 4.73; H25 1.15 -2.08 4.36; H26 -0.49 -1.58 4.79; C27 0.65 -0.09 3.77; C28 -0.34 0.93 3.56; H29 -1.32 0.97 4.03; C30 0.21 1.90 2.64; H31 -0.29 2.80 2.28; C32 1.53 1.48 2.29; H33 2.21 1.99 1.60; C34 1.79 0.24 2.97; H35 2.71 -0.33 2.93; Ru(s) 1.21 -1.41 -0.81; Ru(s) -0.02 0.88 -0.85; Ru(s) -2.41 1.14 0.03; Ru(s) -1.32 -1.25 -0.12; Ru(s) 1.45 -5.95 0.15; Ru(s) -0.02 -3.68 -0.08; H(l) 3.49 -6.60 1.95; H(l) -3.69 -5.58 1.64; H(l) 3.29 -0.29 0.83"}}, "notes": ["In RPBE the reactant lies above the free molecule at this structure, so barriers and rates from that state mean little there."], "run_times": ["a search for a fragment's layers with the learned potential PET-MAD (170 atoms): 4,888 s on 16 vCPUs (AMD EPYC).", "anneals by molecular dynamics, and relaxations with a learned potential, and not DFT (120 atoms): 128 s on one shared H100.", "relaxations with a learned potential, and not DFT (120 atoms): 1 s on one shared H100.", "rev-vdW-DF2 relaxation of a slab in our DFT code, 5 runs (120 atoms): 175 to 548 s each on 16 vCPUs (AMD EPYC, Intel Xeon).", "rev-vdW-DF2 single point on a slab in our DFT code, with a search for lower electronic states, 4 runs (120 to 155 atoms): 82 to 1,648 s each on 16 vCPUs (AMD EPYC, Intel Xeon).", "a search for a fragment's poses with the learned potential PET-MAD (135 atoms): 2,777 s on 16 vCPUs (AMD EPYC).", "a search for a step's saddles with the learned potential PET-MAD, 3 runs (135 to 155 atoms): 551 to 1,829 s each on 16 vCPUs (AMD EPYC, Intel Xeon).", "a search for a fragment's poses among spectators with the learned potential PET-MAD (155 atoms): 1,837 s on 16 vCPUs (AMD EPYC).", "rev-vdW-DF2 search for a saddle and its ends in our DFT code, with the learned potential PET-MAD choosing the steps, 3 runs (155 atoms): 1,220 to 4,699 s each on 16 vCPUs (AMD EPYC, Intel Xeon).", "r²SCAN+rVV10 single point on a slab in our DFT code, with a search for lower electronic states, 2 runs (120 to 155 atoms): 334 to 342 s each on 16 vCPUs (AMD EPYC).", "optB88-vdW single point on a slab in our DFT code, with a search for lower electronic states, 2 runs (120 to 155 atoms): 61 to 135 s each on 16 vCPUs (AMD EPYC, Intel Xeon).", "RPBE single point on a slab in our DFT code, with a search for lower electronic states, 2 runs (120 to 155 atoms): 97 to 141 s each on 16 vCPUs (AMD EPYC, Intel Xeon).", "rev-vdW-DF2 force constants of an adsorbate by finite differences in our DFT code, 6 runs (155 atoms): 2,331 to 3,310 s each on 16 vCPUs (AMD EPYC, Intel Xeon)."]}